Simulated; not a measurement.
{"formula": "C4H4CuN3O3", "space_group": "Pnma", "property": "dielectric response", "method": {"name": "r²SCAN perturbation theory for the field, and r²SCAN+rVV10 finite displacements for the vibrations, at 0 K", "program": "dft", "known_error": "In our tests against measurements, in r²SCAN, electronic permittivities under 5, in transition metals' compounds, were typically 10% off (4 crystals), and static ones under 20 were 4% off (85, mostly measured at room temperature), but no tested crystal was molecular or hydrogen-bonded."}, "notes": ["Harmonic stretches of bonds to H lie several per cent above the real ones.", "In our tests on crystals that have gaps under 1.5 eV and no Pb or Bi, the electronic permittivity was up to 40% off.", "Our six compounds of Cu had electronic permittivities 15 to 38% too high.", "Any group that turns in the real crystal, and would add to the static permittivity, is held here in one orientation.", "The indices and the reflectance, at normal incidence, hold well below the gap and above the vibrations, and the polarisability is by Clausius and Mossotti's relation. A single permittivity is a mean over directions, and the single index and the reflectance follow from the mean electronic permittivity. The principal indices are listed lowest first, and the birefringence is their spread.", "Tensors have x along a and y in the plane of a and b, and a Born tensor is that of the atom at its site's listed position, with a row for each direction of the field. An element's sites are numbered in the structure's order.", "The listed frequencies are harmonic, at Γ and transverse, with each degenerate set given once. Stability away from Γ wasn't calculated.", "The remaining notes are on the crystal's structure and ground state.", "r²SCAN+rVV10 puts Cu's and Ag's filled d levels too high, so such a compound's gap is typically 0.6 to 1.1 eV too narrow, and can close."], "caution": "Some of these results are doubtful; see the notes after them.", "values": {"static_permittivity": 5.95, "electronic_permittivity": 4.17, "ionic_permittivity": 1.78, "refractive_index": 2.04, "principal_refractive_indices": [1.685, 1.783, 2.549], "birefringence": 0.864, "reflectance_below_the_gap": 0.117, "electronic_polarisability_Å3_per_formula_unit": 18.4, "static_permittivity_tensor": [[5.81, 0, 0], [0, 7.91, 0], [0, 0, 4.12]], "electronic_permittivity_tensor": [[3.18, 0, 0], [0, 6.5, 0], [0, 0, 2.84]], "born_charges_e": [{"site": "Cu", "mean": 0.2, "tensor": [[1.11, 0, -0.22], [0, -1.6, 0], [-0.15, 0, 1.08]]}, {"site": "C1", "mean": -0.01, "tensor": [[0.07, -0.52, 0.06], [-0.25, -0.17, -0.03], [-0.03, 0.13, 0.08]]}, {"site": "C2", "mean": 0.01, "tensor": [[0.04, -0.45, -0.04], [-0.12, -0.15, 0.19], [0.07, 0.29, 0.14]]}, {"site": "O1", "mean": -1.15, "tensor": [[-2.06, 0, 0.43], [0, -0.19, 0], [0.39, 0, -1.19]]}, {"site": "O2", "mean": -1.16, "tensor": [[-1.76, 0, 0.51], [0, -0.5, 0], [0.44, 0, -1.22]]}, {"site": "O3", "mean": -1.08, "tensor": [[-0.87, 0, -0.32], [0, -0.41, 0], [-0.25, 0, -1.95]]}, {"site": "N1", "mean": 2.01, "tensor": [[3.05, 0, 0.09], [0, 0.17, 0], [0.16, 0, 2.82]]}, {"site": "N2", "mean": 0.28, "tensor": [[-0.13, -0.05, -0.05], [-0.14, 1.3, -0.09], [-0.05, -0.14, -0.33]]}, {"site": "H1", "mean": 0.15, "tensor": [[0.11, 0, 0], [-0.03, 0.13, -0.06], [0.03, 0.02, 0.2]]}, {"site": "H2", "mean": 0.16, "tensor": [[0.18, 0, -0.02], [-0.01, 0.15, 0.05], [0.03, -0.09, 0.14]]}], "infrared_active_frequencies_cm-1": [50, 69, 77, 87, 108, 109, 111, 127, 133, 141, 152, 158, 160, 164, 168, 179, 198, 200, 219, 386, 392, 485, 492, 690, 691, 706, 706, 712, 736, 737, 751, 811, 820, 826, 913, 919, 980, 1001, 1052, 1053, 1057, 1064, 1084, 1104, 1108, 1126, 1240, 1242, 1268, 1271, 1306, 1328, 1355, 1427, 1448, 1454, 1455, 1496, 1504, 1631, 1635, 3192, 3204, 3204, 3215, 3224, 3225], "permittivity_that_each_adds": [0.0, 0.27, 0.0, 0.65, 0.0, 0.03, 0.02, 0.0, 0.09, 0.03, 0.22, 0.08, 0.04, 0.03, 0.0, 0.03, 0.0, 0.02, 0.0, 0.02, 0.04, 0.03, 0.0, 0.0, 0.0, 0.0, 0.0, 0.0, 0.0, 0.0, 0.0, 0.0, 0.01, 0.0, 0.0, 0.0, 0.0, 0.0, 0.0, 0.0, 0.0, 0.0, 0.01, 0.0, 0.0, 0.0, 0.0, 0.0, 0.0, 0.0, 0.07, 0.0, 0.0, 0.05, 0.0, 0.0, 0.01, 0.01, 0.0, 0.0, 0.0, 0.0, 0.0, 0.0, 0.0, 0.0, 0.0], "other_optical_frequencies_cm-1": [32, 43, 44, 56, 64, 73, 75, 79, 82, 88, 92, 98, 108, 109, 112, 114, 128, 138, 145, 149, 150, 154, 162, 163, 166, 177, 186, 193, 200, 207, 209, 218, 219, 226, 373, 382, 386, 390, 390, 400, 495, 495, 692, 694, 704, 705, 705, 707, 711, 737, 737, 748, 753, 756, 810, 811, 812, 828, 830, 903, 912, 979, 982, 983, 999, 999, 1003, 1054, 1054, 1058, 1064, 1083, 1085, 1085, 1106, 1107, 1128, 1128, 1131, 1232, 1240, 1264, 1266, 1307, 1326, 1354, 1355, 1355, 1444, 1445, 1455, 1458, 1494, 1496, 1498, 1503, 1504, 1504, 1633, 1635, 3192, 3192, 3192, 3204, 3204, 3215, 3215, 3215, 3225, 3225], "highest_polar_longitudinal_frequency_cm-1": 3225}, "structure": {"cell": {"a": 8.135, "b": 6.48, "c": 11.394}, "sites": [["Cu", "4c", 0.0748, 0.25, 0.1603], ["C", "8d", 0.0815, 0.1436, 0.8406], ["C", "8d", 0.1801, 0.6437, 0.0856], ["O", "4c", 0.118, 0.25, 0.3537], ["O", "4c", 0.3569, 0.25, 0.1812], ["O", "4c", 0.4447, 0.25, 0.0002], ["N", "4c", 0.4728, 0.25, 0.1068], ["N", "8d", 0.0523, 0.5341, 0.1276], ["H", "8d", 0.1889, 0.0567, 0.814], ["H", "8d", 0.215, 0.0597, 0.5524]], "relaxed_in": "r²SCAN+rVV10", "starting_structure": "a measured one from the Crystallography Open Database"}, "ground_state": {"method": "r²SCAN+rVV10", "program": "dft", "energy_above_hull_meV_per_atom": 481, "magnetic_order": "none"}, "notes_on_the_results": {"notes": ["Light that passes straight through the layers has indices of 1.783 and 2.549, which differ by 0.766. The least direct gap is only 1.07 eV in r²SCAN+rVV10, whose gaps are usually too narrow, so the electronic permittivity and the figures that grow with it may be too large. In our tests r²SCAN's ε∞ was 7% above measurement in GaAs, but 29% in Cu₂O, whose band edge has d states.", "For a field straight across the layers the static permittivity is 4.12. Of the 1.78 that the ions add to the mean permittivity, 0.65 comes from the vibration at 87 cm⁻¹ (kinetic energy 62% O, 22% Cu and 13% N), 0.27 from that at 69 cm⁻¹ (71% O and 14% N) and 0.22 from that at 152 cm⁻¹ (36% O, 23% Cu, 23% C and 14% N). The polar vibrations' mean frequency, weighted by what each adds and taken over inverse squares, is 102 cm⁻¹.", "The lowest optical vibration's kinetic energy is 34% Cu, 25% C, 20% N and 18% O, and the highest one's 91% H.", "The lowest vibration at Γ, at 32 cm⁻¹, is too near zero to tell whether the crystal would distort.", "The structure's symmetry forbids piezoelectricity.", "The remaining notes are on the crystal's structure and ground state.", "Its volume ends 5% smaller than in the measured structure from which it began. The calculation leaves out thermal and zero-point expansion."]}, "run_times": {"this_property": ["r²SCAN+rVV10 finite-difference Γ-point phonons with their ground state (60 atoms, 54 k-points): 24 min on 16 vCPUs (Intel Xeon).", "r²SCAN DFPT permittivity and Born charges with their ground state (60 atoms, 54 k-points, further k-points of its own for the field's response): 2.0 min on 16 vCPUs (Intel Xeon).", "Together these used 6.8 vCPU-hours."]}}